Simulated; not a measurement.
{"formula": "La2FeSbO7", "space_group": "Imma", "property": "infrared spectrum", "method": {"name": "r²SCAN+U (U = 2.5 eV on Fe), from the harmonic vibrations at Γ and the Born charges, with those charges from Berry phases, and with the electronic permittivity in HSE06", "program": "dft", "known_error": "In our tests of r²SCAN on 200 measured infrared and Raman lines of 41 crystals, half of the frequencies were within 1.6% and nine in ten within 7%, soft ones worst, but no intensity was compared with a measurement; none of those tests was on a magnet."}, "notes": ["In our tests HSE06's electronic permittivity was 5% below the measured one in MnO, and 7 to 25% below PBEsol+U's in four oxides.", "By symmetry, the optical modes are 6Ag + 3B1g + 6B2g + 6B3g, seen in Raman spectra alone; 13B1u + 11B2u + 11B3u, seen in infrared spectra alone; and 7Au, seen in neither.", "Only a few kinds of bond are examined in naming a mode's motion, so it may also stretch others.", "The lines are at their harmonic, transverse frequencies. Stability away from Γ wasn't calculated. Intensities are areas, averaged over directions and for a mole of the formula as it's written. A relative one has the largest as 100, and is null where symmetry forbids the line. Brackets give the direction of the field that is absorbed. Only the main shares of the kinetic energy are given.", "The values leave out spin–orbit coupling.", "The remaining notes are on the crystal's structure and ground state.", "In our tests on oxides, the gap in r²SCAN with a U missed measured ones by 0.5 eV on average, and was about as often too wide as too narrow.", "r²SCAN+U can choose the wrong magnetic order, or give one to a crystal that really has none."], "caution": "Some of these results are doubtful; see the notes after them.", "values": {"infrared_active_lines": 35, "strongest_line_cm-1": 309, "its_intensity_km_per_mol": 1884, "total_intensity_km_per_mol": 10258, "highest_polar_longitudinal_frequency_cm-1": 691, "lines": [{"frequency_cm-1": 27, "symmetry": "B2u (∥ b)", "relative_intensity": 0, "raman_active": false, "kinetic_energy": "La 97%"}, {"frequency_cm-1": 61, "symmetry": "Au", "relative_intensity": null, "raman_active": false, "kinetic_energy": "La 98%"}, {"frequency_cm-1": 75, "symmetry": "B3u (∥ a)", "relative_intensity": 0, "raman_active": false, "kinetic_energy": "La 98%"}, {"frequency_cm-1": 85, "symmetry": "B1u (∥ c)", "relative_intensity": 5, "raman_active": false, "kinetic_energy": "La 73%"}, {"frequency_cm-1": 103, "symmetry": "Au", "relative_intensity": null, "raman_active": false, "kinetic_energy": "La 79%"}, {"frequency_cm-1": 103, "symmetry": "B2u (∥ b)", "relative_intensity": 6, "raman_active": false, "kinetic_energy": "Sb 42%, La 41%"}, {"frequency_cm-1": 115, "symmetry": "B3u (∥ a)", "relative_intensity": 0, "raman_active": false, "kinetic_energy": "La 41%, Fe 37%"}, {"frequency_cm-1": 118, "symmetry": "B1u (∥ c)", "relative_intensity": 2, "raman_active": false, "kinetic_energy": "La 52%, Fe 23%, Sb 15%"}, {"frequency_cm-1": 136, "symmetry": "B1u (∥ c)", "relative_intensity": 5, "raman_active": false, "kinetic_energy": "La 76%"}, {"frequency_cm-1": 145, "symmetry": "B2u (∥ b)", "relative_intensity": 6, "raman_active": false, "kinetic_energy": "La 85%"}, {"frequency_cm-1": 146, "symmetry": "B3u (∥ a)", "relative_intensity": 1, "raman_active": false, "kinetic_energy": "La 80%"}, {"frequency_cm-1": 156, "symmetry": "B3u (∥ a)", "relative_intensity": 10, "raman_active": false, "kinetic_energy": "Fe 74%, Sb 18%"}, {"frequency_cm-1": 158, "symmetry": "B2u (∥ b)", "relative_intensity": 0, "raman_active": false, "kinetic_energy": "Sb 55%, Fe 26%, O 18%"}, {"frequency_cm-1": 167, "symmetry": "Au", "relative_intensity": null, "raman_active": false, "kinetic_energy": "Sb 49%, Fe 35%"}, {"frequency_cm-1": 199, "symmetry": "B1u (∥ c)", "relative_intensity": 4, "raman_active": false, "kinetic_energy": "O 48%, La 20%, Sb 17%"}, {"frequency_cm-1": 208, "symmetry": "B3u (∥ a)", "relative_intensity": 37, "raman_active": false, "kinetic_energy": "Fe 46%, O 40%"}, {"frequency_cm-1": 218, "symmetry": "B2u (∥ b)", "relative_intensity": 8, "raman_active": false, "kinetic_energy": "O 38%, Sb 36%, Fe 19%"}, {"frequency_cm-1": 219, "symmetry": "Au", "relative_intensity": null, "raman_active": false, "kinetic_energy": "O 43%, Fe 33%, La 17%"}, {"frequency_cm-1": 225, "symmetry": "B2g", "relative_intensity": null, "raman_active": true, "kinetic_energy": "O 100%"}, {"frequency_cm-1": 229, "symmetry": "B1u (∥ c)", "relative_intensity": 31, "raman_active": false, "kinetic_energy": "Fe 48%, O 47%"}, {"frequency_cm-1": 239, "symmetry": "B1g", "relative_intensity": null, "raman_active": true, "kinetic_energy": "O 100%"}, {"frequency_cm-1": 243, "symmetry": "B1u (∥ c)", "relative_intensity": 3, "raman_active": false, "kinetic_energy": "Sb 61%, O 23%"}, {"frequency_cm-1": 263, "symmetry": "B3g", "relative_intensity": null, "raman_active": true, "kinetic_energy": "O 100%"}, {"frequency_cm-1": 266, "symmetry": "B2g", "relative_intensity": null, "raman_active": true, "kinetic_energy": "O 100%"}, {"frequency_cm-1": 266, "symmetry": "B2u (∥ b)", "relative_intensity": 21, "raman_active": false, "kinetic_energy": "O 80%"}, {"frequency_cm-1": 273, "symmetry": "Au", "relative_intensity": null, "raman_active": false, "kinetic_energy": "O 91%"}, {"frequency_cm-1": 278, "symmetry": "B3u (∥ a)", "relative_intensity": 9, "raman_active": false, "kinetic_energy": "O 95%"}, {"frequency_cm-1": 289, "symmetry": "B1u (∥ c)", "relative_intensity": 12, "raman_active": false, "kinetic_energy": "La 64%, Fe 21%"}, {"frequency_cm-1": 292, "symmetry": "Ag", "relative_intensity": null, "raman_active": true, "kinetic_energy": "O 100%"}, {"frequency_cm-1": 300, "symmetry": "B1u (∥ c)", "relative_intensity": 33, "raman_active": false, "kinetic_energy": "La 36%, O 36%, Fe 26%"}, {"frequency_cm-1": 302, "symmetry": "Ag", "relative_intensity": null, "raman_active": true, "kinetic_energy": "O 100%"}, {"frequency_cm-1": 307, "symmetry": "B3g", "relative_intensity": null, "raman_active": true, "kinetic_energy": "O 100%"}, {"frequency_cm-1": 307, "symmetry": "B3u (∥ a)", "relative_intensity": 1, "raman_active": false, "kinetic_energy": "O 87%"}, {"frequency_cm-1": 309, "symmetry": "B2u (∥ b)", "relative_intensity": 100, "raman_active": false, "kinetic_energy": "O 66%, Sb 18%"}, {"frequency_cm-1": 319, "symmetry": "B1g", "relative_intensity": null, "raman_active": true, "kinetic_energy": "O 100%"}, {"frequency_cm-1": 337, "symmetry": "B1u (∥ c)", "relative_intensity": 8, "raman_active": false, "kinetic_energy": "O 64%, Fe 28%"}, {"frequency_cm-1": 357, "symmetry": "B2u (∥ b)", "relative_intensity": 0, "raman_active": false, "kinetic_energy": "O 80%"}, {"frequency_cm-1": 357, "symmetry": "B3u (∥ a)", "relative_intensity": 99, "raman_active": false, "kinetic_energy": "O 63%, Sb 29%"}, {"frequency_cm-1": 372, "symmetry": "Au", "relative_intensity": null, "raman_active": false, "kinetic_energy": "O 56%, Sb 27%, Fe 15%"}, {"frequency_cm-1": 376, "symmetry": "B2u (∥ b)", "relative_intensity": 12, "raman_active": false, "kinetic_energy": "O 88%"}, {"frequency_cm-1": 383, "symmetry": "B1u (∥ c)", "relative_intensity": 30, "raman_active": false, "kinetic_energy": "O 82%"}, {"frequency_cm-1": 391, "symmetry": "B3u (∥ a)", "relative_intensity": 5, "raman_active": false, "kinetic_energy": "O 89%"}, {"frequency_cm-1": 392, "symmetry": "B2g", "relative_intensity": null, "raman_active": true, "kinetic_energy": "O 100%", "motion": "stretches Fe–O"}, {"frequency_cm-1": 402, "symmetry": "B3g", "relative_intensity": null, "raman_active": true, "kinetic_energy": "O 100%"}, {"frequency_cm-1": 412, "symmetry": "B1u (∥ c)", "relative_intensity": 12, "raman_active": false, "kinetic_energy": "O 61%, Sb 36%"}, {"frequency_cm-1": 412, "symmetry": "Ag", "relative_intensity": null, "raman_active": true, "kinetic_energy": "O 100%"}, {"frequency_cm-1": 425, "symmetry": "B2g", "relative_intensity": null, "raman_active": true, "kinetic_energy": "O 100%"}, {"frequency_cm-1": 438, "symmetry": "B3u (∥ a)", "relative_intensity": 6, "raman_active": false, "kinetic_energy": "O 91%", "motion": "stretches Fe–O"}, {"frequency_cm-1": 445, "symmetry": "B1u (∥ c)", "relative_intensity": 3, "raman_active": false, "kinetic_energy": "O 86%"}, {"frequency_cm-1": 485, "symmetry": "Ag", "relative_intensity": null, "raman_active": true, "kinetic_energy": "O 100%"}, {"frequency_cm-1": 505, "symmetry": "B1g", "relative_intensity": null, "raman_active": true, "kinetic_energy": "O 100%", "motion": "stretches Sb–O"}, {"frequency_cm-1": 513, "symmetry": "B3g", "relative_intensity": null, "raman_active": true, "kinetic_energy": "O 100%"}, {"frequency_cm-1": 534, "symmetry": "Ag", "relative_intensity": null, "raman_active": true, "kinetic_energy": "O 100%"}, {"frequency_cm-1": 545, "symmetry": "B2g", "relative_intensity": null, "raman_active": true, "kinetic_energy": "O 100%"}, {"frequency_cm-1": 548, "symmetry": "B3g", "relative_intensity": null, "raman_active": true, "kinetic_energy": "O 100%", "motion": "stretches Sb–O"}, {"frequency_cm-1": 565, "symmetry": "B1u (∥ c)", "relative_intensity": 29, "raman_active": false, "kinetic_energy": "O 92%", "motion": "stretches Sb–O"}, {"frequency_cm-1": 582, "symmetry": "B2u (∥ b)", "relative_intensity": 14, "raman_active": false, "kinetic_energy": "O 91%", "motion": "stretches Sb–O"}, {"frequency_cm-1": 597, "symmetry": "B3u (∥ a)", "relative_intensity": 21, "raman_active": false, "kinetic_energy": "O 94%", "motion": "stretches Sb–O"}, {"frequency_cm-1": 625, "symmetry": "Au", "relative_intensity": null, "raman_active": false, "kinetic_energy": "O 93%", "motion": "stretches Sb–O"}, {"frequency_cm-1": 644, "symmetry": "B2g", "relative_intensity": null, "raman_active": true, "kinetic_energy": "O 100%", "motion": "stretches Fe–O and Sb–O"}, {"frequency_cm-1": 659, "symmetry": "B2u (∥ b)", "relative_intensity": 7, "raman_active": false, "kinetic_energy": "O 96%", "motion": "stretches Sb–O"}, {"frequency_cm-1": 681, "symmetry": "Ag", "relative_intensity": null, "raman_active": true, "kinetic_energy": "O 100%", "motion": "stretches Sb–O and Fe–O"}, {"frequency_cm-1": 712, "symmetry": "B3g", "relative_intensity": null, "raman_active": true, "kinetic_energy": "O 100%", "motion": "stretches Sb–O"}]}, "structure": {"cell": {"a": 7.45, "b": 7.532, "c": 10.566}, "sites": [["La", "4a", 0, 0, 0], ["La", "4c", 0.25, 0.25, 0.25], ["Fe", "4d", 0.25, 0.25, 0.75], ["Sb", "4b", 0, 0, 0.5], ["O", "4e", 0, 0.25, 0.1262], ["O", "4e", 0, 0.25, 0.4282], ["O", "4e", 0, 0.25, 0.8298], ["O", "16j", 0.1957, 0.0422, 0.6241]], "relaxed_in": "r²SCAN+U (U = 2.5 eV on Fe)", "starting_structure": "a guess, made by putting other elements into another crystal's structure, and relaxing or resizing it with learned potentials"}, "ground_state": {"method": "r²SCAN+U", "program": "dft", "energy_above_hull_meV_per_atom": 18, "magnetic_order": "antiferromagnetic"}, "notes_on_the_results": {"notes": ["The second strongest line, at 357 cm⁻¹, is 99% as strong as the strongest, so a small error could make them change places.", "The Born charges, as means over directions and each element's atoms, are 4.13 for La, 4.01 for Fe, 5.02 for Sb and −2.47 for O. A line's dipole needn't follow from the mean Born charges, since their principal values run from −3.50 to −1.87 for O."]}, "run_times": {"this_property": ["r²SCAN+U finite-difference Γ-point phonons with their ground state (22 atoms, 72 k-points, spin-polarised): 11 min on 16 vCPUs (AMD EPYC).", "r²SCAN+U single point with Berry-phase polarisation, 24 runs (22 atoms, 4×4×4 k-mesh, spin-polarised): 14 to 37 s each on 16 vCPUs (AMD EPYC), summing to 10 min.", "HSE06 single point (22 atoms, 16 k-points, spin-polarised): 36 s on 16 vCPUs (AMD EPYC).", "HSE06 DFPT permittivity and Born charges with their ground state (22 atoms, 16 k-points, further k-points of its own for the field's response, spin-polarised): 3.9 min on 32 vCPUs (AMD EPYC).", "Together these used 7.9 vCPU-hours."]}}